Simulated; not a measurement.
{"formula": "Sc5TiCu6", "space_group": "Immm", "property": "Bader charges", "method": {"name": "r²SCAN, with Bader's analysis of the density", "program": "our DFT code", "known_error": "In our tests on over 100 crystals, our DFT code's and VASP's mean charges of an element differed by 0.01 e in the median, and by about 0.3 e at most, in perchlorates, where our DFT code's match a calculation with all the electrons."}, "notes": ["Sites are numbered by element in the order of the structure's list, and are given only where an element's atoms differ by 0.05 e or more.", "A Bader charge is not an oxidation state: in a salt it's usually smaller, and in an alloy it also counts how the atoms share the space.", "Our own script averages the atoms' charges, and gives any maximum of the density on a bond between two like atoms of a non-metal or metalloid to those atoms.", "Electrons between the atoms, as in an electride, count as an atom's unless the density has a maximum there."], "values": {"mean_charges_e": {"Sc": 1.49, "Ti": 1.29, "Cu": -1.46}, "charges_of_unlike_sites_e": {"Cu1": -1.36, "Cu2": -1.5}, "mean_basin_volumes_Å3": {"Sc": 11.6, "Ti": 11.2, "Cu": 21.4}}, "structure": {"cell": {"a": 4.53, "b": 6.439, "c": 13.563}, "sites": [["Sc", "2a", 0, 0, 0], ["Sc", "4i", 0, 0, 0.3258], ["Sc", "4j", 0.5, 0, 0.1621], ["Ti", "2d", 0.5, 0, 0.5], ["Cu", "4h", 0, 0.2153, 0.5], ["Cu", "8l", 0, 0.2724, 0.1583]], "relaxed_in": "r²SCAN", "starting_structure": "a calculated one from the Alexandria database"}, "ground_state": {"method": "r²SCAN", "program": "our DFT code", "energy_above_hull_meV_per_atom": 25, "magnetic_order": "none"}, "run_times": {"this_property": ["Our DFT code, r²SCAN single point with Bader charges (12 atoms, 480 k-points): 31 s on 16 vCPUs (Intel Xeon)."]}}